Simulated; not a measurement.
{"formula": "CuS2Cl", "space_group": "P2_1/c", "property": "one free layer's structure and bands, and the energy to peel it off the crystal", "method": {"name": "r²SCAN+rVV10, with HSE06 for the gap that is marked so", "program": "dft", "known_error": "In our tests its exfoliation energies lay within the wide scatter of measurements for three crystals and 35% under the one measurement for a fourth, the gaps of 11 monolayers were on average a fifth narrower than tunnelling spectra give on a substrate (which itself narrows them), and the ionisation energies of three dichalcogenides were within 0.15 eV of the usual values on a substrate, so that with the narrow gaps their affinities came out 0.4 to 0.6 eV too large, while wide-gap BN's ionisation energy was 1.5 eV too small. Those tests were all without HSE06."}, "notes": ["X lies along the layer's a, and Y along its b.", "The layer's values leave out spin–orbit coupling.", "The shortest contact between the crystal's layers is S–Cl.", "The layer was relaxed with about 14 Å of vacuum between its images, keeping its symmetry, and wasn't tested for distortions or unstable vibrations. Its cell is converged to about 0.3% by its stress, with any steps made between relaxations in fixed cells.", "The space group and the ground state are the bulk crystal's, as are the sizes of the errors in the later notes, though their warnings about the method hold for the layer too.", "The remaining notes are on the crystal's structure and ground state.", "r²SCAN+rVV10 puts Cu's and Ag's filled d levels too high, so such a compound's gap is typically 0.6 to 1.1 eV too narrow, and can close."], "caution": "Some of these results are doubtful; see the notes after them.", "values": {"exfoliation_energy_meV_per_Å2": 16.5, "exfoliation_energy_meV_per_atom": 72, "layer_band_gap_eV": 1.13, "layer_gap_is_direct": null, "layer_least_direct_gap_eV": 1.22, "layer_least_direct_gap_at": "Y", "layer_band_gap_hse06_eV": 1.97, "layer_ionisation_energy_eV": 6.09, "layer_electron_affinity_eV": 4.95, "layer_magnetic_order": "none", "layer_thickness_between_outermost_nuclei_Å": 2.85, "layer_strain_when_freed_percent": {"least": -1.1, "greatest": -0.6}, "layer_spacing_in_the_crystal_Å": 4.93, "shortest_contact_between_layers_Å": 3.48}, "structure": {"free_layer": {"layer_group_in_its_standard_setting": "p2_122", "cell": {"a": 4.648, "b": 7.338, "gamma": 90.0}, "columns": ["element", "x", "y", "height_Å"], "atoms": [["Cu", 0.25, 0.1823, 0.0], ["Cu", 0.75, 0.8177, 0.0], ["S", 0.0663, 0.6259, -0.88], ["S", 0.9337, 0.3741, -0.88], ["S", 0.4337, 0.6259, 0.88], ["S", 0.5663, 0.3741, 0.88], ["Cl", 0.5, 0.0, -1.423], ["Cl", 0.0, 0.0, 1.423]], "relaxed_in": "r²SCAN+rVV10"}, "bulk_crystal": {"cell": {"a": 7.382, "b": 4.701, "c": 11.315, "beta": 119.38}, "sites": [["Cu", "4e", 0.1837, 0.2062, 0.2468], ["S", "4e", 0.309, -0.0208, 0.6594], ["S", "4e", 0.4374, 0.6125, 0.8356], ["Cl", "4e", 0.1091, 0.0435, 0.89]], "relaxed_in": "r²SCAN+rVV10", "starting_structure": "a calculated one from the Open Quantum Materials Database"}}, "ground_state": {"method": "r²SCAN+rVV10", "program": "dft", "energy_above_hull_meV_per_atom": 0, "magnetic_order": "none"}, "notes_on_the_results": {"notes": ["The layer's gap comes out indirect, with its valence top at Y and its conduction bottom at Γ, but by under 0.1 eV, too little for the method to settle.", "In HSE06, by the DFT code, at the same positions and without spin–orbit coupling, the layer's gap is 1.97 eV, direct or nearly so. The crystal's gap in HSE06 is 1.86 eV."]}, "run_times": {"this_property": ["r²SCAN+rVV10 single point, 3 runs: from 14 s to 17 s (both of those: 8 atoms, 15 k-points, cell with vacuum) on 4 vCPUs (Intel Xeon), summing to 48 s.", "r²SCAN+rVV10 single point, 9 runs (16 atoms, 45 k-points): 4 to 12 s each on 16 vCPUs, summing to 80 s.", "r²SCAN+rVV10 relaxation in a fixed cell, 4 runs (8 atoms, 15 k-points, cell with vacuum): from 19 s (4 steps) to 30 s (5 steps) on 4 vCPUs (Intel Xeon), summing to 1.7 min.", "r²SCAN+rVV10 single point with band energies, 2 runs (8 atoms, 15 k-points, cell with vacuum): 6 s (bands at 43 k-points) and 14 s (bands at 34 k-points) on 16 vCPUs.", "r²SCAN+rVV10 single point with band energies (8 atoms, 15 k-points, bands at 23 k-points, cell with vacuum): 46 s on 4 vCPUs (Intel Xeon).", "HSE06 single point with band energies (8 atoms, 24 k-points, bands at 2 k-points): 26 s on 32 vCPUs (Intel Xeon).", "HSE06 single point with band energies (16 atoms, 50 k-points, bands at 4 k-points): 54 s on 16 vCPUs (Intel Xeon).", "Together these used 68 vCPU-minutes."]}}